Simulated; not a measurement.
{"formula": "ScAu8Ga2", "space_group": "P-1", "property": "plasma frequency and Fermi velocity", "method": {"name": "r²SCAN", "program": "The DFT code and BoltzTraP2 26.3.1", "known_error": "In our tests on 28 metals, its plasma frequencies missed the measured ones by 13% in the median and were mostly too high, most of all in the magnets Fe and FeSn, at 1.7 and 2.6 times the measured."}, "notes": ["BoltzTraP2 interpolated the bands from 12655 irreducible k-points. The sums over the Fermi surface are at 300 K, without spin–orbit coupling. The plasma frequency is Drude's, unscreened. All electrons are taken to have one mean free path λ, which isn't calculated. Correlations that make electrons heavier are left out."], "values": {"plasma_frequency_eV": 4.33, "rms_fermi_velocity_1e5_m_per_s": 6.47, "resistivity_times_mean_free_path_1e-16_ohm_m2": 18.3, "lowest_plasma_frequency_eV": 3.49, "highest_plasma_frequency_eV": 5.03, "resistivity_times_mean_free_path_along_best_axis_1e-16_ohm_m2": 14.1, "resistivity_times_mean_free_path_along_worst_axis_1e-16_ohm_m2": 26.3}, "structure": {"cell": {"a": 5.076, "b": 5.149, "c": 7.64, "alpha": 78.46, "beta": 83.46, "gamma": 78.9}, "sites": [["Sc", "1a", 0, 0, 0], ["Au", "2i", 0.0716, 0.4298, 0.1889], ["Au", "2i", 0.1545, 0.8552, 0.3688], ["Au", "2i", 0.3966, 0.8315, 0.7046], ["Au", "2i", 0.4616, 0.2742, 0.9191], ["Ga", "2i", 0.2903, 0.3592, 0.5793]], "relaxed_in": "r²SCAN", "starting_structure": "a calculated one from the Alexandria database"}, "ground_state": {"method": "r²SCAN", "program": "dft", "energy_above_hull_meV_per_atom": 58, "magnetic_order": "none"}, "notes_on_the_results": {"notes": ["The plasma frequency is 5.03 eV at 10° from [1−10], 4.34 at 10° from [11−1] and 3.49 at 12° from [101], with a root mean square of 4.33. On their own k-mesh, these sums have 0.30 states per eV and atom at the Fermi level.", "The resistivity times λ is 14.1 × 10⁻¹⁶ Ω m² at 19° from [1−10], 18.3 at 14° from [11−1] and 26.3 at 8° from [101], with a harmonic mean of 18.3."]}, "run_times": {"this_property": ["r²SCAN single point with band energies, 26 runs (11 atoms, 256 k-points): from 23 s (bands at 320 k-points) to 86 s (bands at 974 k-points) on 16 vCPUs, summing to 22 min.", "BoltzTraP2, band interpolation and Boltzmann transport, 3 runs (11 atoms, 5 bands): from 6 s (203 irreducible k-points) to 14 s (1,622 irreducible k-points) on 4 vCPUs (AMD EPYC), summing to 26 s.", "BoltzTraP2, band interpolation and Boltzmann transport, 2 runs (11 atoms, 5 bands): 44 s (4,682 irreducible k-points) and 7.3 min (12,655 irreducible k-points) on 32 vCPUs.", "Together these used 10 vCPU-hours."]}}